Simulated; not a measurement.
{"formula": "Ba4YFe3O12", "space_group": "P-1", "property": "orbital make-up of the electronic states", "method": {"name": "r²SCAN+U (U = 2.5 eV on Fe), with Löwdin's projections of the states", "program": "our DFT code", "known_error": "In our tests on eleven compounds of Cr to Ni, VASP's U, which acts on other orbitals than our DFT code's, gave the d states 1 to 9 points more of the valence edge, in one made the lowest empty state another band's, and moved the d states' centre up by up to 0.4 eV and the anion's p down by up to 0.6 in the five where those were compared, while another choice of orbitals often changes a share by 10 to 60% of itself."}, "notes": ["Our DFT code projects the states on free atoms' orbitals, made orthogonal by Löwdin's method, and our own script averages over energy, so counts and shares are approximate.", "A shell's centre is the mean energy of the middle 80% of its filled states, over all its element's atoms, and its marks are the means around their 10% and 90% points. Its count includes its share of the bonds, so a formally empty shell has one too.", "What a shell has below the lowest energy that is counted, as in the 2s bands of N, O and F, is left out, so its count can be short.", "Energies are from the valence-band top, and states are counted down to −12 eV, or −17 for Ba 5p. A shell may have gaps between its marks, so its centre is a mean and needn't be a level. Weight in a distant band can pull a mark far out, and the centre too.", "The U lowers the filled states of the shell that it acts on and raises the empty ones, so these figures depend on its size.", "The shares of the highest filled and the lowest empty state are means over any states that are degenerate with them. Those within 0.3 eV can differ, since a flatter band nearby can outweigh that state.", "The rest of the states lies in shells that aren't named, such as most elements' outer s, or in no orbital, as between the atoms. Most metals' empty p shells aren't projected on, so their neighbours' counts and shares take in part of that weight.", "The empty d shell of Ba is projected on for the shares, and not for the counts.", "The d shells of Ba and Y are wide enough to take in part of the neighbours' states, so their weight in the filled states can be too high.", "These states are calculated without spin–orbit coupling, which would split Ba 5p.", "The remaining notes are on the crystal's structure and ground state.", "In our tests on oxides, the gap in r²SCAN with a U missed measured ones by 0.5 eV on average, and was about as often too wide as too narrow.", "r²SCAN+U can choose the wrong magnetic order, or give one to a crystal that really has none."], "caution": "The crystal's structure or ground state is in some doubt; see the notes after the results.", "structure": {"cell": {"a": 5.772, "b": 5.874, "c": 10.045, "alpha": 74.78, "beta": 89.45, "gamma": 60.61}, "sites": [["Ba", "2i", 0.1331, 0.7341, 0.3931], ["Ba", "2i", 0.2936, 0.4172, 0.8506], ["Y", "1a", 0, 0, 0], ["Fe", "1f", 0.5, 0, 0.5], ["Fe", "2i", 0.3938, 0.2045, 0.228], ["O", "2i", 0.177, 0.2074, 0.3784], ["O", "2i", 0.1942, 0.5941, 0.1536], ["O", "2i", 0.2052, 0.1207, 0.128], ["O", "2i", 0.3434, 0.8691, 0.8802], ["O", "2i", 0.3816, 0.2383, 0.6077], ["O", "2i", 0.3898, 0.7885, 0.6267]], "relaxed_in": "r²SCAN+U (U = 2.5 eV on Fe)", "starting_structure": "a guess, made by putting other elements into another crystal's structure, and relaxing or resizing it with learned potentials"}, "values": {"filled_shells": {"Ba 5p": {"electrons_per_atom": 5.9, "centre_eV": -11.36, "lower_mark_eV": -11.6, "upper_mark_eV": -10.5}, "Y 4d": {"electrons_per_atom": 1.4, "centre_eV": -3.18, "lower_mark_eV": -6.9, "upper_mark_eV": -1.6}, "Fe 3d": {"electrons_per_atom": 5.7, "centre_eV": -5.75, "lower_mark_eV": -7.2, "upper_mark_eV": -2.4}, "O 2p": {"electrons_per_atom": 5.1, "centre_eV": -2.63, "lower_mark_eV": -5.2, "upper_mark_eV": -1.1}}, "shares_within_0.3_eV_of_the_valence_band_top_percent": {"O 2p": 73, "Fe 3d": 21, "Ba 5d": 1, "Y 4d": 1, "the rest": 4}, "shares_within_0.3_eV_of_the_conduction_band_bottom_percent": {"O 2p": 54, "Fe 3d": 35, "Y 4d": 3, "Ba 5d": 3, "the rest": 6}, "shares_of_the_highest_filled_state_percent": {"O 2p": 77, "Fe 3d": 18, "Ba 5d": 1, "the rest": 4}, "shares_of_the_lowest_empty_state_percent": {"O 2p": 52, "Fe 3d": 34, "Y 4d": 4, "Ba 5d": 2, "the rest": 8}}, "ground_state": {"method": "r²SCAN+U", "program": "our DFT code", "energy_above_hull_meV_per_atom": 9, "magnetic_order": "antiferromagnetic"}, "notes_on_the_results": {"notes": ["The highest energy at which Ba 5p holds most of the states is −10.94 eV, and the next band begins 3.35 eV above that.", "The remaining notes are on the crystal's structure and ground state.", "The crystal's relaxation began in space group R-3m with 20 atoms in the primitive cell, and didn't keep that symmetry.", "In rougher runs, whose k-points may differ, another magnetic order lies only 1.7 meV per Fe above the one that is given, and has a gap in r²SCAN+U that is about 0.4 eV wider.", "The electrons with a U may settle in several states, and this is the lowest that a search found in this cell."]}, "run_times": {"this_property": ["Our DFT code, r²SCAN+U single point with density of states, 2 runs (40 atoms, 45 k-points, 360-point k-mesh for the density of states, spin-polarised): 7.7 to 8.4 min each on 16 vCPUs (AMD EPYC).", "Of these, the runs added for the analysis of the shells (methods run: r²SCAN+U) used 2.0 vCPU-hours.", "Of these, the runs added for the analysis of the band edges (methods run: r²SCAN+U) used 2.2 vCPU-hours.", "A calculation may also rest on runs that weren't added for it."]}}